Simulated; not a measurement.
{"formula": "RbKReF6", "space_group": "P-31c", "property": "relaxed structure and formation energy", "method": {"name": "r²SCAN", "program": "dft", "known_error": "On oxides and halides in our tests, it missed measured formation enthalpies by 0.07 eV per atom and volumes by 1% on average. Its competing phases and elements may have used any of our builds. Put on one zero, their energies agreed within 0.13 meV per atom in nine of ten, but about one magnetic run in fifty ended in another state."}, "notes": ["The values with spin–orbit coupling rest on a further run, with no atom moved and the spins started along c. All the others leave it out.", "The hull is built from a list of measured and predicted phases of these elements, in the same method. Most of those were relaxed by a learned potential and then loosely by DFT, which in a few left the potential's cell as it was.", "In our tests the cohesive energies of 22 transition metals missed by 0.4 eV per atom on average, and a compound carries its elements' errors in proportion.", "The formation energy is relative to bcc Rb, bcc K, hcp Re and F₂ molecules.", "Our list of phases has no other structure of this formula, so none was compared.", "With spin–orbit coupling a gap in r²SCAN is usually too narrow, so it needn't be nearer the real one than the gap without.", "The magnetic orders were compared without spin–orbit coupling, which is strong on Re, and can change which is lowest.", "r²SCAN can choose the wrong magnetic order, or give one to a crystal that really has none."], "caution": "Some of these results are doubtful; see the notes after them.", "structure": {"cell": {"a": 6.613, "c": 8.445}, "sites": [["Rb", "2c", "1/3", "2/3", 0.25], ["K", "2b", 0, 0, 0], ["Re", "2d", "2/3", "1/3", 0.25], ["F", "12i", 0.0922, 0.4137, 0.6211]], "relaxed_in": "r²SCAN", "before_relaxation": {"source": "a calculated one from the Alexandria database", "space_group": "P-31c", "cell": {"a": 6.675, "c": 8.847}, "sites": [["Rb", "2c", "1/3", "2/3", 0.25], ["K", "2b", 0, 0, 0], ["Re", "2d", "2/3", "1/3", 0.25], ["F", "12i", 0.0903, 0.4124, 0.626]]}}, "values": {"formation_energy_eV_per_atom": -2.734, "energy_above_hull_meV_per_atom": 45, "cohesive_energy_eV_per_atom": 4.34, "band_gap_eV": 2.64, "gap_is_direct": false, "least_direct_gap_eV": 3.65, "density_g_per_cm3": 4.41, "volume_Å3_per_atom": 17.77, "magnetic_order": "ferromagnetic", "kind_of_order_is_decided_in_this_method": false, "net_moment_μB_per_formula_unit": 3.0, "formation_energy_with_spin_orbit_eV_per_atom": -2.727, "band_gap_with_spin_orbit_eV": 2.29, "dimensions_of_bonding": 3, "is_polar": false, "nearest_neighbours_Å": {"Re–F": 1.96, "K–F": 2.69, "Rb–F": 2.81}, "neighbours": {"Rb": "6 F at 2.81 Å [6 more F at 3.53 Å]", "K": "6 F at 2.69 Å", "Re": "6 F at 1.96 Å [ReF₆ octahedron, angles 85 to 92°]", "F": "1 Re at 1.96 Å, 1 K at 2.69 Å and 1 Rb at 2.81 Å"}, "shortest_distances_of_other_pairs_Å": {"Rb–Re": 3.82}, "lowest_mixture_of_other_formulas": [{"formula": "K2ReF6", "space_group": "P-3m1", "share_of_atoms": 0.5, "formation_energy_eV_per_atom": -2.774, "structure_is_from": "the Materials Project"}, {"formula": "Rb2ReF6", "space_group": "P-3m1", "share_of_atoms": 0.5, "formation_energy_eV_per_atom": -2.784, "structure_is_from": "the Materials Project"}], "energy_above_that_mixture_meV_per_atom": 45}, "notes_on_the_results": {"notes": ["DFT reaches this structure both by itself and after a learned potential has taken the relaxation's first steps. No distortion of lower symmetry was looked for, except any that an order of spins or orbitals brings, so the crystal may be unstable against one.", "The lowest orders that were compared lie within 1 meV per magnetic atom of each other, so in this method the crystal would order only below about 10 K, if at all, unless other pairs of spins couple more strongly.", "The magnetic order is undecided, since the lowest states are too close to rank with confidence.", "The gap depends on the order: in r²SCAN and on the same k-points, another state, with opposed spins and no net moment, has a gap that is 0.06 eV wider.", "The band gap runs from the top of the valence bands at Γ in the majority spin to the bottom of the conduction bands at Γ in the other. The least direct gap within one spin lies at Γ.", "Without a U, the gap in r²SCAN of a compound with moments on an open d shell can be several times too narrow."]}, "run_times": {"relaxation_and_ground_state": ["The learned potential PET-MAD, first guess at the structure, which DFT may not use (18 atoms): 11 s on 4 vCPUs (AMD EPYC).", "r²SCAN single point, 6 runs (18 atoms): from 11 s (48 k-points, spin-polarised) to 26 s (48 k-points, spin-polarised, light settings) on 4 vCPUs (Intel Xeon), summing to 99 s.", "r²SCAN single point, 6 runs (spin-polarised): from 11 s (36 atoms, 24 k-points, light settings) to 26 s (18 atoms, 150 k-points) on 16 vCPUs (Intel Xeon), summing to 1.7 min.", "r²SCAN relaxation, 2 runs (18 atoms, spin-polarised, 6 steps): 11 s (3×3×3 k-mesh) and 17 s (48 k-points) on 16 vCPUs (Intel Xeon).", "r²SCAN single point with band energies, 2 runs (18 atoms, 150 k-points, spin-polarised): 11 s (bands at 3 k-points) and 13 s (bands at 50 k-points) on 16 vCPUs.", "r²SCAN single point with band energies (18 atoms, 3×3×3 k-mesh, bands at 12 k-points, spin-polarised): 22 s on 4 vCPUs (Intel Xeon).", "r²SCAN+SOC single point with band energies, 2 runs (18 atoms, 3×3×3 k-mesh): 17 s (with a search for the band edges over many further k-points) and 28 s (bands at 12 k-points) on 16 vCPUs (Intel Xeon).", "Together these used 62 vCPU-minutes."]}}